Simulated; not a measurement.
{"property": "binding of a point defect to a dislocation", "host": "Si", "host_structure": "diamond-cubic", "dislocation": "Lomer edge dislocation", "burgers_vector": "1/2⟨110⟩, 3.85 Å long", "line": "⟨110⟩", "glide_plane": "{001}", "form": "5/7 ring (rings as seen along the line)", "defect": "Se in place of Si", "series": ["Substitutes for Si, and its vacancy, at the Lomer edge dislocation in Si, by defect", "Se in place of Si at the dislocations of Si, by dislocation", "Substitutional Se at the Lomer edge dislocation in diamond-cubic elements, by host"], "definition": "The defect's energy in the perfect crystal less that at its best place found at the core, each over the same cell without it, so that a positive value means attraction. The defect is defined by the atoms added and removed, and may take any shape. The main value has the Fermi level at the middle of each method's own gap, and on each side the charge that HSE06 makes stable there, among those found. The cores' own bands keep their filling.", "cell": "A periodic cell of 560 atoms, 15.4 Å long along the line, has two straight dislocations of opposite sign. Each lies 19 Å from the nearest other, and the cell was strained to cancel its mean stress, except along the line. One dislocation takes the defect.", "method": "Plane-wave PAW DFT in our DFT code, at 0 K, with no vibrations or spin–orbit coupling. Every run has a cutoff of 330 eV (the middle of its fade, and below the program's default for many elements) and Gaussian smearing of 0.01 eV. r²SCAN relaxed the structures, at its own lattice. The values in HSE06 and a dielectric-dependent r²SCAN hybrid (8.5% exact exchange, which is 1/ε∞ in r²SCAN) are single points on those. Each supercell's energy follows our DFT code's search for lower electronic states, magnetic ones included. The reference is a perfect supercell of 576 atoms with the same length along the line. Forces are under 0.02 eV/Å, at the k-point (¼, ¼, ¼). Charged cells have Kumagai and Oba's correction, with r²SCAN's static permittivity (a mean of 11.7), and the two cells are aligned by the potential at the atoms farthest from the cores. A charge counts only where our own test finds its carriers bound to the defect, and not spread through the cell or along a core. A carrier that only a hybrid's own relaxation would trap is missed.", "search": "At the core the learned potential PET-MAD made 65 relaxations, from unlike sites and from random leaps. At each charge of the main search another learned potential relaxed 45 starts. DFT relaxed 14 structures: the lowest of those and some sites picked for their strain or bonding, and at other charges its own lowest and some with a bond opened. The perfect crystal was searched likewise, with 6 in DFT.", "known_errors": "This kind of calculation missed its small check against measurements. In Si, r²SCAN binds neutral O 44% and neutral B 90% more strongly than measured, and neutral Au 53% more weakly, though measurements average over sites. A weaker check of sites, mostly against images of nitride alloys, passed with 9 of 10: in eight cases in GaN, AlN and diamond (four from one experiment) r²SCAN puts the solute on the observed side of the core, as its size alone would, and in GaN it picks the dislocation that gathers more Al, but not the one that gathers more Mg. Binding energies in other hosts, and the charge levels, are unchecked. In 15 repeats, a cell with 1.8 times the atoms changed r²SCAN's binding by 0.025 eV (3%) on average, and by up to 0.08 eV (20%) for a charged dopant in GaAs. In 5, a longer line changed it by 0.016 eV (1%) on average. In 29 random cases, two searches from different seeds, one twice as wide and neither with exchanges of atoms, gave main values within 0.05 eV in 25. For a vacancy and an interstitial in SiC they differed by 0.6 and 0.7 eV (19 and 66%). In 6 cases the energy at some charge differed by over 0.1 eV, so the other charges and the levels are less sure. On 67 bindings in 14 semiconductors, r²SCAN in VASP differed by 0.024 eV (2%) on average, and at most by 0.18 eV (43%), for Cu in InP. That leaves out five in which VASP ended in another spin state, and those in which it gave no value. In 58 tests of r²SCAN, PBEsol and RPBE on small cells, these settings gave forces within 0.5% of those at 600 eV with the default cores.", "doubts": ["Some of these results are doubtful; see the notes after them."], "charge": {"at_the_core": 1, "in_the_perfect_crystal": 1}, "binding_energy_eV": {"r²SCAN": 0.87, "HSE06": 0.9, "dielectric-dependent r²SCAN hybrid": 0.94}, "by_charge": {"+2": {"r²SCAN at the core": "4 Si at 2.37–2.43 Å, 0.0 μB", "r²SCAN in the perfect crystal": "4 Si at 2.52 Å, 0.0 μB", "binding_eV": {"r²SCAN": 0.61, "HSE06": 0.64}}, "+1": {"r²SCAN at the core": "3 Si at 2.37–2.43 Å, 1.0 μB", "r²SCAN in the perfect crystal": "4 Si at 2.54 Å, 1.0 μB"}, "0": {"r²SCAN at the core": "3 Si at 2.38–2.44 Å, 0.0 μB", "r²SCAN in the perfect crystal": "4 Si at 2.55–2.56 Å, 0.0 μB", "binding_eV": {"r²SCAN": 1.11, "HSE06": 1.17}}, "−2": {"r²SCAN at the core": "leaves electrons in a band", "r²SCAN in the perfect crystal": "leaves electrons in a band"}}, "charge_levels": {"about": "Transitions between the charges that count, in eV above the perfect crystal's valence edge, so with no shallow, hydrogen-like ones. HSE06 has only the charges that r²SCAN makes stable in or near its gap, at the core or in the crystal. The core's are given only within the window in which the clean core stays neutral, as judged by the clean array's bands and by opening a bond to trap two carriers.", "r²SCAN": {"crystal's_gap": 0.77, "in_the_perfect_crystal": {"+2/+1": 0.23, "+1/0": 0.58}, "window": [0.21, 0.54], "at_the_core": {"+1/0": 0.34}, "binding_eV_with_the_Fermi_level_at_the_window's_ends": [0.85, 1.07]}, "HSE06": {"crystal's_gap": 1.15, "in_the_perfect_crystal": {"+2/+1": 0.56, "+1/0": 0.92}, "window": [0.23, 0.93], "at_the_core": {"+2/+1": 0.3, "+1/0": 0.65}, "binding_eV_with_the_Fermi_level_at_the_window's_ends": [0.64, 1.17]}}, "by_place": {"about": "r²SCAN's binding at each unlike place that it relaxed, with the charge 0 there and in the perfect crystal. It leaves out 2 where the defect didn't hold that charge or the other dislocation changed, which may be lower. ", "columns": ["x from the core's middle (Å)", "y", "the clean site's volume (% over the crystal's)", "nearest atoms", "binding (eV)"], "rows": [[-4.9, 1.0, 1.9, "3 Si at 2.38–2.44 Å", 1.11], [-2.6, -1.7, 10.8, "3 Si at 2.43–2.45 Å", 1.01], [0.0, -3.1, 20.7, "4 Si at 2.49–2.92 Å"], [-9.6, -7.5, -0.1, "4 Si at 2.44–2.60 Å", 0.27, "between the dislocations"]]}, "structures_in_r²SCAN": {"about": "Of the main states. Atoms are given in Å from the guest, with z along the line, and at the core y normal to {001}. The crystal's nearest neighbours are 2.36 Å apart. A Löwdin charge depends on its basis, and suits only a comparison of the two places.", "clean_core": {"period_ang": 3.85, "in_7.70_ang_of_line": {"rings_of_3_4_5_or_7_atoms": {"5": 4, "7": 4}, "atoms_without_their_four_usual_neighbours": {}}, "shortest_and_longest_bonds_ang": {"Si–Si": [2.27, 2.56]}, "least_and_greatest_bond_angle_deg": [96, 129]}, "at_the_core": {"ang_from_the_core's_middle": 5.0, "side": "the extra half-plane's (compressed)", "clean_site's_Voronoi_volume_percent_over_the_crystal's": 1.9, "clean_site's_neighbours": {"Si": 4}, "electron's_potential_energy_at_the_clean_site_over_the_far_atoms'_eV": -0.15, "nearest_atoms": "3 Si at 2.37–2.43 Å", "ang_off_its_site": 0.27, "host_atoms_that_moved_over_0.3_bonds": 0, "Lowdin_charge_e": 0.02, "moment_added_to_the_cell_muB": 1.0, "guest's_Hirshfeld_moment_muB": 0.05, "charge_correction_eV": 0.06, "atoms": ["Se 0.00 0.00 0.00", "Si -1.73 -1.63 0.00", "Si -0.39 1.26 -2.04", "Si -0.39 1.26 2.04", "Si 2.77 -1.84 0.00", "Si 1.34 2.73 -1.91", "Si 1.34 2.73 1.91", "Si -1.27 -2.98 -1.92", "Si -1.27 -2.98 1.92", "Si -3.77 -0.25 0.00", "Si 3.78 0.21 0.00", "Si 0.15 -0.24 -3.84", "Si 0.15 -0.24 3.84", "Si -2.37 2.55 -1.95", "Si -2.37 2.55 1.95", "Si 3.23 1.43 1.92", "Si 3.23 1.43 -1.92", "Si 1.22 4.05 0.00"]}, "in_the_perfect_crystal": {"nearest_atoms": "4 Si at 2.54 Å", "ang_off_its_site": 0.0, "host_atoms_that_moved_over_0.3_bonds": 0, "Lowdin_charge_e": 0.04, "moment_added_to_the_cell_muB": 1.0, "guest's_Hirshfeld_moment_muB": 0.05, "charge_correction_eV": 0.07, "atoms": ["Se 0.00 0.00 0.00", "Si 0.00 2.54 0.00", "Si 1.20 -0.85 -2.07", "Si -2.39 -0.85 0.00", "Si 1.20 -0.85 2.07", "Si -0.02 0.01 -3.87", "Si -0.02 0.01 3.88", "Si -1.13 3.15 -1.95", "Si -2.22 -3.18 0.00", "Si -1.13 3.15 1.95", "Si 1.11 -3.18 -1.92", "Si -3.35 0.01 -1.95", "Si 2.26 3.15 0.00", "Si 1.11 -3.18 1.92", "Si -3.35 0.01 1.95", "Si 3.37 0.01 -1.92", "Si 3.37 0.01 1.92"]}}, "notes_on_the_results": {"doubts": ["So whatever happens over about 5 Å from a core may owe more to the cell than to a lone dislocation."]}, "run_times": ["r²SCAN relaxation of the host alone in the dipole's cell, with a search for lower electronic states, in our DFT code (560 atoms): 302 s on 32 vCPUs (AMD EPYC).", "a search of a defect's sites and shapes, with the learned potential PET-MAD, 2 runs (560 to 576 atoms): 188 to 256 s each on 16 vCPUs (AMD EPYC).", "r²SCAN relaxation of the defect in the dipole's cell, with a search for lower electronic states, in our DFT code, 14 runs (560 atoms): 27 to 188 s each on one H100.", "relaxations with a learned potential, and not DFT, 8 runs (560 to 576 atoms): 3 to 8 s each on one shared H100.", "HSE06 single point of the defect in the dipole's cell, with a search for lower electronic states, in our DFT code, 3 runs (560 atoms): 51 to 58 s each on one H100.", "HSE06 single point of the host alone in the dipole's cell, with a search for lower electronic states, in our DFT code (560 atoms): 49 s on one H100.", "r²SCAN relaxation of carriers that the clean core traps, in the dipole's cell, with a search for lower electronic states, in our DFT code, 2 runs (560 atoms): 529 to 591 s each on 32 vCPUs (AMD EPYC).", "dielectric-dependent r²SCAN hybrid single point of the defect in the dipole's cell, with a search for lower electronic states, in our DFT code (560 atoms): 64 s on one H100.", "dielectric-dependent r²SCAN hybrid single point of the host alone in the dipole's cell, with a search for lower electronic states, in our DFT code (560 atoms): 56 s on one H200.", "r²SCAN relaxation of the host alone in the perfect supercell, with a search for lower electronic states, in our DFT code (576 atoms): 321 s on 32 vCPUs (AMD EPYC).", "r²SCAN relaxation of the defect in the perfect supercell, with a search for lower electronic states, in our DFT code, 6 runs (576 atoms): 30 to 69 s each on one H100.", "HSE06 single point of the defect in the perfect supercell, with a search for lower electronic states, in our DFT code, 3 runs (576 atoms): 51 to 53 s each on one H100.", "HSE06 single point of the host alone in the perfect supercell, with a search for lower electronic states, in our DFT code (576 atoms): 47 s on one H100.", "dielectric-dependent r²SCAN hybrid single point of the defect in the perfect supercell, with a search for lower electronic states, in our DFT code (576 atoms): 69 s on one H100.", "dielectric-dependent r²SCAN hybrid single point of the host alone in the perfect supercell, with a search for lower electronic states, in our DFT code (576 atoms): 56 s on one H200."]}